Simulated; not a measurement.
{"formula": "MgHg2CdTe4", "space_group": "I-42m", "property": "self-trapping of a carrier as a small polaron", "of": {"carrier": "hole"}, "method": {"name": "r²SCAN+rVV10 supercell at one k-point, searched from several distortions in PBEsol, with the carrier's self-interaction avoided by taking its energy from an orbital of the distorted, neutral cell and its forces from a run with a twentieth of it", "program": "VASP 6.6.1, with our DFT code for the permittivities", "known_error": "In 34 cases in oxides and halides, of which only three were free holes, it agreed with measurement on whether a carrier traps itself."}, "notes": ["The values leave out spin–orbit coupling.", "The remaining notes are on the crystal's structure and ground state.", "The ground state's two gaps alone don't show whether spin–orbit coupling has inverted the bands.", "Without spin–orbit coupling, a narrow gap in r²SCAN+rVV10 of a compound of Sb, Te, Hg or Tl can be too wide as well as too narrow.", "With spin–orbit coupling a gap in r²SCAN+rVV10 is usually too narrow, unless the bands are inverted, so it needn't be nearer the real one than the gap without."], "caution": "Some of these results are doubtful; see the notes after them.", "structure": {"cell": {"a": 6.513, "c": 12.954}, "sites": [["Mg", "2a", 0, 0, 0], ["Hg", "4d", 0, 0.5, 0.25], ["Cd", "2b", 0, 0, 0.5], ["Te", "8i", 0.2475, 0.2475, 0.1231]], "relaxed_in": "r²SCAN+rVV10", "starting_structure": "a calculated one from the Alexandria database"}, "values": {"trapping_energy_eV": 0.0}, "ground_state": {"method": "r²SCAN+rVV10", "program": "our DFT code", "energy_above_hull_meV_per_atom": 11, "magnetic_order": "none"}, "notes_on_the_results": {"notes": ["The supercell has 48 atoms, and its images lie 12.2 Å apart. In that cell, at one mean-value k-point, away from Γ, VASP relaxed four starting distortions with PBEsol, in which none bound the hole, and then the likeliest of them with r²SCAN+rVV10. In r²SCAN+rVV10, at that k-point, the undistorted cell's highest filled orbital is 79% on Te and 16% on Hg, counting only what lies within spheres about the atoms.", "No self-trapped hole was found. From the likeliest starting structure it spread too far to count as localised in both functionals, even when the forces that it exerts on the atoms were artificially increased. So the trapping energy is given as 0. A large polaron, wider than the cell, isn't ruled out.", "A starting distortion around a single atom was calculated for Te, and for no other element. The valence-band top is mixed with Hg's 5d levels, which r²SCAN+rVV10 puts too high. That favours a free hole, so a hole that would trap itself may have been missed."]}, "run_times": {"this_property": ["Our DFT code, r²SCAN single point, 2 runs (8 atoms): 9 s (32 k-points) and 15 s (147 k-points) on 4 vCPUs (AMD EPYC).", "Our DFT code, r²SCAN single point with band energies, 2 runs (8 atoms, 75 k-points): 11 s (bands at 3 k-points) and 27 s (bands at 61 k-points) on 4 vCPUs (AMD EPYC).", "Our DFT code, r²SCAN DFPT Γ-point phonons, permittivity and Born charges with their ground state (8 atoms, 147 k-points, further k-points of its own for the field's response): 89 s on 16 vCPUs (AMD EPYC)."]}}